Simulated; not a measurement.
{"formula": "LaSb3Te6", "space_group": "P2_1/m", "property": "point defect", "of": {"defect": "interstitial H"}, "method": {"name": "HSE06 supercell at one k-point, with the atoms held where r²SCAN+rVV10 left them after a search in PBEsol, and corrected for its size", "program": "VASP 6.6.1, with our DFT code for the band gap and the permittivities, and pydefect 0.10.1 for the correction", "known_error": "Hydrogen's levels were 0.09 eV from measured ones on average in eight semiconductors."}, "notes": ["Charges from +1 to −1 were calculated, in a supercell of 60 atoms whose images lie 12.9 Å apart. There, at one mean-value k-point, away from Γ, VASP relaxed eleven defect structures with PBEsol, and then, with r²SCAN+rVV10, the best at each charge that the defect held. A relaxation stops, often at its first step in the second functional, once it is predicted to gain under 4 meV more in the first or 8 meV in the second, and that gain is counted. One that runs out of steps may have up to 50 meV left. The size correction (after Kumagai and Oba) uses a static permittivity of 23 to 55 by axis.", "Only its likeliest places were calculated, so a lower one may have been missed. Only the nearest neighbours are listed, so longer bonds may be left out.", "The remaining notes are on the crystal's structure and ground state.", "Without spin–orbit coupling, a narrow gap in r²SCAN+rVV10 of a compound of Sb, Te, Hg or Tl can be too wide as well as too narrow.", "With spin–orbit coupling a gap in r²SCAN+rVV10 is usually too narrow, so it needn't be nearer the real one than the gap without."], "caution": "The crystal's structure or ground state is in some doubt; see the notes after the results.", "structure": {"cell": {"a": 13.04, "b": 4.298, "c": 13.028, "beta": 109.71}, "sites": [["La", "2e", 0.1941, 0.25, 0.0425], ["Sb", "2e", 0.3466, 0.25, 0.4537], ["Sb", "2e", 0.6073, 0.25, 0.1432], ["Sb", "2e", 0.9508, 0.25, 0.6917], ["Te", "2e", 0.1286, 0.25, 0.476], ["Te", "2e", 0.2346, 0.25, 0.798], ["Te", "2e", 0.5659, 0.25, 0.3867], ["Te", "2e", 0.6013, 0.25, 0.9208], ["Te", "2e", 0.756, 0.25, 0.7456], ["Te", "2e", 0.9743, 0.25, 0.1141]], "relaxed_in": "r²SCAN+rVV10", "starting_structure": "a guess, made by putting other elements into a known structure and scaling its cell"}, "values": {"host_band_gap_eV": 0.83, "stable_charges": [1, -1], "transition_levels": [{"charges": "+1/-1", "above_valence_band_eV": 0.48, "below_conduction_band_eV": 0.36}]}, "ground_state": {"method": "r²SCAN+rVV10", "program": "our DFT code", "energy_above_hull_meV_per_atom": 33, "magnetic_order": "none"}, "notes_on_the_results": {"notes": ["VASP then ran HSE06 on two of the defect's structures and on the perfect cell, with the atoms held. Those are the states that were stable in r²SCAN or might become so, and the hybrid hasn't tested any other charge. The valence-band top is the perfect cell's highest level, moved by r²SCAN's step from its k-point to the true top, and the gap of 0.8 eV is HSE06's by our DFT code. These values leave out spin–orbit coupling, which narrows the ground state's gap by 0.18 eV.", "As the Fermi level rises through the gap, the defect's charge goes from +1 to −1. (+1/−1) lies 0.48 eV above the valence-band top and 0.36 eV below the conduction-band bottom. It takes more than one electron at once (negative U), and there the charge 0 lies 0.35 eV higher by a hydrogen-like estimate.", "Counting from the valence-band top, the study from r²SCAN+rVV10's energies, in the same gap, has (+1/−1) at 0.39 eV.", "At a charge of +1, it has 1 Te at 1.67 Å. At a charge of −1, it has 1 Sb at 1.78 Å, and one Sb atom has moved 1.1 Å towards it.", "The remaining notes are on the crystal's structure and ground state.", "The ground state's band edges weren't searched for again with spin–orbit coupling, so its gap with that may be too wide."]}, "run_times": {"this_property": ["Our DFT code, r²SCAN single point (20 atoms, 18 k-points): 24 s on 4 vCPUs (AMD EPYC).", "Our DFT code, r²SCAN single point (20 atoms, 56 k-points): 14 s on 16 vCPUs (AMD EPYC).", "Our DFT code, r²SCAN single point with band energies, 5 runs (20 atoms): from 13 s (36 k-points, bands at 4 k-points) to 44 s (40 k-points, bands at 86 k-points) on 16 vCPUs, summing to 2.1 min.", "Our DFT code, HSE06 single point with band energies (20 atoms, 18 k-points, bands at 3 k-points): 3.8 min on 32 vCPUs (Intel Xeon).", "Our DFT code, r²SCAN DFPT Γ-point phonons, permittivity and Born charges with their ground state (20 atoms, 56 k-points, 312-point k-mesh for the density and further k-points of its own for the field's response): 5.5 min on 32 vCPUs (AMD EPYC).", "pydefect, finite-size charge corrections, 13 runs: 2 to 3 s each on 4 vCPUs (AMD EPYC), summing to 34 s.", "Its runs, timed or not, include those on the perfect crystal, and the semilocal search for the defect's structures."]}}